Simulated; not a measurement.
{"formula": "ZnAl2", "space_group": "P-3m1", "property": "optical response and colour of a metal", "method": {"name": "r²SCAN", "program": "dft", "known_error": "In our tests on 21 metals, its reflectance near 633 nm missed the measured one by 4 percentage points in the median, but by 19 to 28 in copper, TiN and AuAl₂, and in an earlier test by 38 in VN."}, "notes": ["The spectrum is that of independent particles, without local fields or spin–orbit coupling. The free electrons' damping isn't calculated, but taken as 0.1 eV. The transitions between bands are smeared by 0.1 eV, and their lifetimes, which would smooth peaks and dips, are left out.", "A reflectance is a flat surface's at normal incidence, and the colour is that of its mirror reflection in daylight. They and ε are means over polarisations. The film is free-standing and has that mean ε, and the sunlight is AM1.5G. The sphere is far smaller than the wavelength, and a value for a range is a mean over photon energy. The dip is the lowest clear local minimum from 390 to 750 nm, and its place is only rough.", "The lowest plasmon is taken as the first energy at which ε₁ rises through zero with an ε₂ under 2, or under 5 if that zero is sharp. The strongest peak of energy loss can lie far higher. Over 8 eV ε₁ often grazes zero, so the plasmon can be many eV wide, and another zero could have counted. Its energy hasn't been tested against measurement."], "structure": {"cell": {"a": 2.815, "c": 6.787}, "sites": [["Zn", "1a", 0, 0, 0], ["Al", "2d", "1/3", "2/3", 0.3304]], "relaxed_in": "r²SCAN", "starting_structure": "a calculated one from the Materials Project"}, "values": {"unscreened_plasma_energy_of_free_electrons_eV": 11.25, "least_unscreened_plasma_energy_over_polarisations_eV": 11.02, "polarisation_of_plasmon_and_onset": "none, as they are those of the mean ε", "lowest_plasmon_eV": 15.14, "interband_onset_eV": null, "reflectance_percent": {"450 nm": 87, "550 nm": 85, "633 nm": 86, "650 nm": 86}, "permittivity_at_633_nm": {"ε1": -46, "ε2": 28}, "dip_in_reflectance": {"wavelength_nm": 740, "reflectance_percent": 83}, "interband_ε2": {"0.5 eV": 72, "0.75 eV": 60, "1 eV": 46, "1.25 eV": 37, "1.5 eV": 33, "2 eV": 25, "3 eV": 8.8, "5 eV": 1.5}, "plasmonic_quality_−ε1/ε2_at_633_nm": 1.6, "colour_CIELAB": {"L*": 94, "a*": 0, "b*": -1, "C*": 1}, "sunlight_absorbed_by_an_opaque_piece_percent": 12, "daylight_through_a_10_nm_film_percent": 8, "width_of_hyperbolic_range_eV": 0.0, "absorption_of_a_small_sphere_in_water_um2_per_um3": {"400 to 700 nm": 3.6, "700 to 1350 nm": 1.1}, "mean_interband_ε2_from_800_to_2500_nm": 48}, "ground_state": {"method": "r²SCAN", "program": "dft", "energy_above_hull_meV_per_atom": 26, "magnetic_order": "none"}, "notes_on_the_results": {"notes": ["The free electrons' plasma energy is 11.25 eV (11.0 across c and 11.7 along c). With the transitions between bands, the lowest plasmon lies at 15.14 eV, where the mean ε₁ rises through zero and ε₂, with the free electrons' part, is 0.28.", "The mean ε₂ of the transitions between bands is already over 1 at 0.3 eV, the lowest energy that is looked at, so no onset is given. A clear window, in which it stays under 1 just above the plasmon, is looked for only where the plasmon lies under 5 eV.", "At 633 nm, depending on the polarisation, it reflects 87% across c and 85% along c, a contrast of 2 points.", "The absorption of a small sphere of it in water has no strong, clear peak between 0.5 and 5 eV, but rises to 29 μm² per μm³ by 5 eV. The sphere's plasmon needs ε₁ near −3.5 and a small ε₂."]}, "run_times": {"this_property": ["r²SCAN single point with independent-particle optics (3 atoms, 1,575 k-points, 26 bands, k·p interpolation between the k-points): 27 s on 4 vCPUs (AMD EPYC)."]}}